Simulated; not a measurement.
{"formula": "TlCrSnBr6", "space_group": "P312", "property": "magnetic ground state among collinear orders", "method": {"name": "r²SCAN+U+rVV10 (U = 1 eV on Cr)", "program": "dft", "known_error": "On oxides and halides with a U in our tests, it told rightly whether a magnet has a net moment or is an antiferromagnet in 158 of 184, missed measured ordered moments by 0.3 μB on average, and gave an order to 10 of 11 that really have none. Its competing phases and elements may have used any of our builds. Put on one zero, their energies agreed within 0.13 meV per atom in nine of ten, but about one magnetic run in fifty ended in another state."}, "notes": ["The moments are spins alone, and a site's is that within a sphere whose radius is about 0.4 of its atom's shortest bond.", "The values with spin–orbit coupling rest on a further run, with no atom moved and the spins started along c. All the others leave it out.", "In our tests on five chlorides and bromides, the gap in r²SCAN with a U was up to 1.5 eV too narrow."], "caution": "Some of these results are doubtful; see the notes after them.", "structure": {"cell": {"a": 7.205, "c": 6.705}, "sites": [["Tl", "1a", 0, 0, 0], ["Cr", "1d", "1/3", "2/3", 0.5], ["Sn", "1f", "2/3", "1/3", 0.5], ["Br", "6l", 0.0453, 0.3888, 0.2767]], "relaxed_in": "r²SCAN+U+rVV10 (U = 1 eV on Cr)", "starting_structure": "a calculated one from the Alexandria database"}, "values": {"magnetic_order": "antiferromagnetic", "kind_of_order_is_decided_in_this_method": true, "net_moment_μB_per_formula_unit": 0.0, "site_moments_μB": {"Cr": [2.91, -2.91]}, "with_spin_orbit": {"sizes_of_spin_moments_μB": {"Cr": 2.91}}, "without_it_on_the_same_k_points": {"sizes_of_spin_moments_μB": {"Cr": 2.91}}, "list_of_orders": [{"order": "the ground state's order (spins opposed in all of the Cr–Cr pairs at 6.71 Å and 2/3 at 7.21 Å)", "energy_meV_per_magnetic_atom": -2.0}, {"order": "spins opposed in none of the Cr–Cr pairs at 6.71 Å and 2/3 at 7.21 Å", "energy_meV_per_magnetic_atom": -0.7}, {"order": "parallel spins", "energy_meV_per_magnetic_atom": 0}, {"order": "spins opposed in all of the Cr–Cr pairs at 6.71 Å and none at 7.21 Å", "energy_meV_per_magnetic_atom": 0.3}]}, "ground_state": {"method": "r²SCAN+U+rVV10", "program": "dft", "energy_above_hull_meV_per_atom": 74}, "notes_on_the_results": {"notes": ["By their coarse meshes of k-points, the list's energies can be several meV off.", "Spins are opposed in all of the Cr–Cr pairs at 6.71 Å and in 2/3 at 7.21 Å. The spins form alternating (101) layers, 4.6 Å apart. With its spins parallel, the net moment is 3.00 μB per formula unit, which counts the spin outside the spheres too.", "This is the lowest state found from five collinear starts. The list's distances and energies, per Cr, are from rougher runs with fewer k-points, on the structure relaxed from parallel spins. With the full k-points, and relaxed only where that promised a gain, this state lies 2.1 meV per Cr below parallel spins. Relaxing this order promised next to no gain, so its structure is the one to which the parallel start relaxed. The list leaves out the state without moments, which lies at +3032."]}}